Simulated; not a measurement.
{"formula": "Rb2Pd3P2", "space_group": "C2", "property": "relaxed structure and formation energy", "method": {"name": "r²SCAN+rVV10", "program": "dft"}, "notes": ["The hull is built from a list of measured and predicted phases of these elements, in the same method. Most of those were relaxed by a learned potential and then loosely by DFT, which in a few left the potential's cell as it was.", "In our tests the cohesive energies of 22 transition metals missed by 0.4 eV per atom on average, and a compound carries its elements' errors in proportion.", "The states at the Fermi level are averaged over about 0.1 eV.", "A label such as Pd1 counts that element's sites, in the structure's order.", "The formation energy is relative to bcc Rb, fcc Pd (ferromagnetic in r²SCAN+rVV10, unlike the real metal; the moments lower that metal by about 10 meV per Pd atom) and black P (measured enthalpies usually start from red P or else from white P, which lies higher)."], "values": {"formation_energy_eV_per_atom": -0.518, "energy_above_hull_meV_per_atom": 0, "cohesive_energy_eV_per_atom": 3.67, "band_gap_eV": 0.0, "states_at_fermi_level_per_eV_per_atom": 0.42, "unenhanced_sommerfeld_coefficient_mJ_per_K2_per_mol_of_atoms": 0.98, "density_g_per_cm3": 5.21, "volume_Å3_per_atom": 25.14, "magnetic_order": "none", "dimensions_of_bonding": 3, "is_polar": true, "nearest_neighbours_Å": {"Pd–P": 2.27, "Rb–Pd": 3.25}, "neighbours": {"Rb": "6 Pd at 3.25 to 3.97 Å, 4 P at 3.51 to 3.79 Å and 3 Rb (1 at 3.67 and 2 at 4.07 Å) [2 more P at 4.26 to 4.27 Å]", "Pd1": "2 P at 2.27 Å (134° apart), 2 Pd at 2.86 Å and 4 Rb (2 at 3.25 and 2 at 3.52 Å)", "Pd2": "3 P (1 at 2.32, 1 at 2.34 and 1 at 2.40 Å), 3 Pd (2 at 2.74 and 1 at 2.86 Å) and 3 Rb (1 at 3.33, 1 at 3.60 and 1 at 3.66 Å)", "P": "4 Pd at 2.27 to 2.40 Å and 3 Rb (1 at 3.51, 1 at 3.52 and 1 at 3.66 Å)"}, "lowest_mixture_of_other_formulas": [{"formula": "Rb3Pd3P2", "space_group": "R-3m", "share_of_atoms": 0.508, "formation_energy_eV_per_atom": -0.461, "structure_is_from": "OQMD"}, {"formula": "Pd3P", "space_group": "Pnma", "share_of_atoms": 0.254, "formation_energy_eV_per_atom": -0.513, "structure_is_from": "the Materials Project"}, {"formula": "Rb2PdP2", "space_group": "Cmcm", "share_of_atoms": 0.238, "formation_energy_eV_per_atom": -0.622, "structure_is_from": "the Materials Project"}], "energy_above_that_mixture_meV_per_atom": -5}, "structure": {"cell": {"a": 12.307, "b": 4.396, "c": 6.622, "beta": 100.75}, "sites": [["Rb", "4c", 0.1171, 0, 0.3646], ["Pd", "2a", 0, 0.5488, 0], ["Pd", "4c", 0.1921, 0.8516, 0.9164], ["P", "4c", 0.1345, 0.3489, 0.8476]], "relaxed_in": "r²SCAN+rVV10", "before_relaxation": {"source": "a guess, made by putting other elements into another crystal's structure, and relaxing or resizing it with learned potentials", "space_group": "P1", "cell": {"a": 4.383, "b": 6.617, "c": 6.836, "alpha": 102.01, "beta": 108.56, "gamma": 91.01}, "sites": [["Rb", "1a", 0, 0, 0], ["Rb", "1a", 0.2599, 0.75, 0.4671], ["Pd", "1a", 0.1392, 0.307, 0.6035], ["Pd", "1a", 0.67, 0.3788, 0.2248], ["Pd", "1a", 0.7635, 0.4394, 0.8455], ["P", "1a", 0.3211, 0.5047, 0.9626], ["P", "1a", 0.5774, 0.2493, 0.4854]]}}, "notes_on_the_results": {"notes": ["DFT reaches this structure both by itself and after a learned potential has taken the relaxation's first steps. No distortion of lower symmetry was looked for, except any that an order of spins or orbitals brings, so the crystal may be unstable against one.", "The crystal's relaxation began in space group P1 with 7 atoms in the primitive cell, and ended within 0.03 Å of the higher symmetry of space group C2.", "Through its 2 P, Pd1 shares corners with 6 Pd (Pd–P–Pd 77 to 120°). Through its 3 P, Pd2 shares edges with 2 Pd, and corners with 5 Pd (Pd–P–Pd 77 to 142°). That count leaves out Rb.", "Another structure of this formula, one built by analogy with a form of Rb₂Cu₃P₂, in space group P1, is level with the crystal, and has nearly the same volume.", "No lower state came from starting with parallel spins."], "on_the_method": {"known_error": "On compounds with a large volume per atom in our tests, it missed measured formation enthalpies by 0.06 eV per atom and volumes by 1.7% on average. Its competing phases and elements may have used any of our builds. Put on one zero, their energies agreed within 0.13 meV per atom in nine of ten, but about one magnetic run in fifty ended in another state."}}, "run_times": {"relaxation_and_ground_state": ["The learned potential PET-MAD, first guess at the structure, which DFT may not use (7 atoms): 18 s on 4 vCPUs (Intel Xeon).", "r²SCAN+rVV10 single point, 2 runs (7 atoms, 60 k-points, spin-polarised): 36 to 39 s each on 4 vCPUs (Intel Xeon).", "r²SCAN+rVV10 single point, 3 runs (7 atoms, 210 k-points, light settings): from 16 s to 29 s (both of those: spin-polarised) on 16 vCPUs (Intel Xeon), summing to 63 s.", "r²SCAN+rVV10 relaxation, 4 runs (7 atoms): from 6 s (96 k-points, 6 steps) to 58 s (560 k-points, 7 steps) on 16 vCPUs, summing to 2.0 min.", "r²SCAN+rVV10 single point with band energies (7 atoms, 270 k-points, bands at 682 k-points): 11 s on 16 vCPUs (AMD EPYC).", "Together these used 58 vCPU-minutes."]}}